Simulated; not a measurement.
{"defect": "interstitial H", "place": "0.8 Å into the ZnO from interface 1, ZnO(11-20) under amorphous Al₂O₃", "stack": "amorphous Al₂O₃ on ZnO(11-20)", "series": ["interstitial H in a stack of amorphous Al₂O₃ on ZnO(11-20), by its depth at interface 1, ZnO(11-20) under amorphous Al₂O₃"], "model": "The clean cell has 253 atoms and is 11.2 × 10.4 Å in the plane. It repeats 13 Å of ZnO and 12 Å of amorphous Al₂O₃, with no vacuum. The periodic stack has 13 Å of ZnO(11-20), at its own lattice, and 12 Å of amorphous Al₂O₃, with two abrupt interfaces and no hydrogen. The glass was melted and quenched between the crystal's faces, with springs to keep the crystal whole, on the learned potential NEP89, and then annealed on the learned potential PET-MAD, while a restraint kept the layers from polarising along the normal. This one was chosen from 8 that r²SCAN relaxed, by their energies, gaps, built-in fields and odd coordinations. r²SCAN aged it by keeping whichever of 210 local disturbances lowered it without ordering the glass further, and relaxed its atoms and its period. One that lowered it by 0.3 eV, at rough settings, wasn't kept. It is one model of many possible local structures. The disorder of so small a cell leaves a built-in field of about 0.7 V/nm in the film, in HSE06, which shifts its levels with depth.", "method": "Plane-wave PAW DFT in our DFT code, with waves that fade out about a cutoff of 510 eV and end at 561, the one k-point (¼, ¼, ¼) and 0.01 eV of Gaussian smearing. The meta-GGA r²SCAN and the screened hybrid HSE06 each relaxed all the atoms, at a fixed lattice. The learned potential PET-MAD, which knows no charge, relaxed 70 starts near this site and proposed 32 forms. Rough neutral single points, and then the relaxed states' orbitals, suggested which charges could be stable with the Fermi level between about 0.0 and 4.1 eV on HSE06's scale below. No charge past ±4 was tried, nor past ±2 in a cell that differs from the clean one only by an O atom or an added H. r²SCAN relaxed the likeliest forms, and some that were built by rule, with the charge +1, 0 or −1. In each charge that it held, it also relaxed any new form among the lowest two that another learned potential found from those forms and 32 or more distortions. That search had two rounds, whose starts and forms are counted together, repeats included. The second had more and other distortions, and handed up to twice as many forms to r²SCAN. HSE06 relaxed the lowest of them and further starts, with the charge +1, 0 or −1. Each charge's lowest state was then solved again, in every functional, with a free spin and a search for lower electronic states. A charge counts only if it stays at the defect. Its periodic images are removed by this study's own solution of Komsa and Pasquarello's model, with a Gaussian charge and a fitted dipole between layers of calculated permittivity, lined up at the far atoms. As a check, HSE06 relaxed each state again in a cell of twice the area, without that search. A layer's band edges are calculated apart, in the same functional on a k-mesh, and lined up by the potential at its inner atoms. They are the bulk material's, and lack a thin layer's confinement, though a monolayer's are those of the lone sheet. A crystal's have r²SCAN's shift from spin–orbit coupling, which nothing else has, and a glass's lie in the tails of its bands. No energy has vibrations or temperature.", "known_errors": "Against 10 measured levels of dangling bonds at Si and SiC under SiO₂, HSE06 was 0.58 eV off on average (28% of the gap). That failed our check, as it did no better between like cases than predicting no change. On Si its +1/0 levels were on average 0.31 eV too low (28%), and its 0/−1 levels 0.13 eV too high (12%). Against 46 measured levels of main-group defects in bulk crystals, placed in the middle of such stacks' channels, HSE06 gave a value for 43, and was 0.13 eV off on average (7% of the gap). That missed our marks, but beat predicting no change between like cases. Against 24 measured levels of transition metals placed likewise, HSE06 was 0.18 eV off on average (13% of the gap). That passed our check. Against 9 measured levels in insulators, which are less surely assigned, HSE06 gave a value for 7, and was 0.54 eV off on average (8% of the insulator's calculated gap), mostly too low. That missed our marks, but beat predicting no change between like cases. Against 36 measured valence offsets at insulators, HSE06 was 0.73 eV off on average (36% of their size), mostly too low. That missed our marks, but beat predicting no change between like cases. HSE06's isotropic hyperfine couplings were a median of 22% from 9 measured ones. That missed our marks, but beat predicting no change between like cases. This stack's HSE06 barrier for holes from ZnO into amorphous Al₂O₃, as a mean over its interfaces, is 0.93 eV (85%) under the median of 2 laboratories' measurements. A 4×4 k-mesh moved r²SCAN's formation energies of seven defects by up to 0.03 eV (about 1%) in a stack on Si that is 12 Å wide, and a Si vacancy's by 0.18 eV (about 5%) in one of 11 Å. The search for forms had one round unless the method says two, and it can miss a lower one, above all in a glass. After one round, a harder search put some charge over 0.1 eV lower in r²SCAN in 18 of 70 random defects, by 0.55 eV on average (19% of those formation energies) and up to 1.3. After two, a third round did so in 8 of 50 others, by 0.47 eV on average (23% of those formation energies) and up to 1.0. A state with fewer than two unpaired electrons had our DFT code's light search for lower electronic states, and its standard one lowered none of 180 such states. In 139 defects, VASP's r²SCAN levels on the same structures differed by 0.02 eV on average (0.8% of the first layer's HSE06 gap).", "notes": ["In a cell of twice the area, charge +1 relaxed to other bonds, which is part of its change there.", "In charge +1 it lies 2.0 Å into the amorphous Al₂O₃ from interface 1, ZnO(11-20) under amorphous Al₂O₃.", "In HSE06 the valence band of amorphous Al₂O₃ reaches into the gap of ZnO, to 0.27 eV, so a level or a Fermi level under that lies in that band.", "At a level outside the gap of ZnO, one of the two charges would in time give its carrier to those bands. It stays at the defect here, since this thin cell's gap is wider or its own atoms hold it."], "conventions": "Edges, levels and orbitals count from each functional's own valence edge of ZnO, where that layer comes nearest to the defect. A formation energy has the Fermi level there, and exchanges atoms with H₂ molecules. Atoms keep their numbers in the clean stack. The near atoms' places count from the defect's centre, with z across the layers. Each is at its periodic image nearest that, so a bond may cross the cell's edge. An IAO charge is an atom's charge in our DFT code's intrinsic atomic orbitals. A distortion includes any shift of whole layers against each other, which so small a cell can exaggerate.", "band_edges_eV": {"HSE06": {"ZnO": {"valence": 0.0, "conduction": 2.52}, "amorphous Al₂O₃": {"valence": 0.27, "conduction": 5.71}}, "HISS": {"ZnO": {"valence": 0.0, "conduction": 3.44}, "amorphous Al₂O₃": {"valence": 0.19, "conduction": 6.7}}, "TASK": {"ZnO": {"valence": 0.0, "conduction": 2.21}, "amorphous Al₂O₃": {"valence": 0.06, "conduction": 6.18}}, "r²SCAN": {"ZnO": {"valence": 0.0, "conduction": 1.24}, "amorphous Al₂O₃": {"valence": 0.15, "conduction": 4.53}}, "G₀W₀ from HSE06, in the bulk crystal, on HSE06's scale, with no like correction to the defect's levels": {"known_error": "G₀W₀'s edges aren't shown to be better than the hybrids'.", "ZnO": {"valence": -1.18, "conduction": 2.63}}}, "lowest held charges as the Fermi level rises through the gap of ZnO": {"HSE06": ["+1"], "HISS": ["+1"], "TASK": ["+1"], "r²SCAN": ["+1"]}, "charge_transition_levels": [{"charges": "+1/0", "eV": {"HSE06": 5.13, "HISS": 5.79, "TASK": 4.35, "r²SCAN": 3.93}, "against ZnO": {"over the conduction edge": ["HSE06", "HISS", "TASK", "r²SCAN"]}, "in_HSE06": {"both_charges_can_be_the_lowest": false, "mass_weighted_distortion_angstrom_root_u": 14.9, "note": "The two charges differ in their bonds, so the distortion and any relaxation energy include that rebonding, which may have a barrier.", "from the edges of ZnO, eV": {"over_valence": 5.13, "under_conduction": -2.61}, "from the edges of amorphous Al₂O₃, eV": {"over_valence": 4.86, "under_conduction": 0.58}, "at the fixed atoms of charge 0": {"vertical_level_eV": 0.9, "relaxation_energy_eV": 4.23}, "eV in a cell of twice the area": 5.19}}, {"charges": "+1/−1", "eV": {"HSE06": 3.25, "HISS": 3.79, "TASK": 2.29, "r²SCAN": 2.2}, "against ZnO": {"over the conduction edge": ["HSE06", "HISS", "TASK", "r²SCAN"]}, "in_HSE06": {"both_charges_can_be_the_lowest": true, "mass_weighted_distortion_angstrom_root_u": 17.3, "note": "The two charges differ in their bonds, so the distortion and any relaxation energy include that rebonding, which may have a barrier.", "from the edges of ZnO, eV": {"over_valence": 3.25, "under_conduction": -0.73}, "from the edges of amorphous Al₂O₃, eV": {"over_valence": 2.98, "under_conduction": 2.46}, "eV in a cell of twice the area": 3.3}}, {"charges": "0/−1", "eV": {"HSE06": 1.37, "HISS": 1.79, "TASK": 0.23, "r²SCAN": 0.46}, "against ZnO": {"in the gap": ["HSE06", "HISS", "TASK", "r²SCAN"]}, "in_HSE06": {"both_charges_can_be_the_lowest": false, "mass_weighted_distortion_angstrom_root_u": 7.4, "note": "The two charges differ in their bonds, so the distortion and any relaxation energy include that rebonding, which may have a barrier.", "from the edges of ZnO, eV": {"over_valence": 1.37, "under_conduction": 1.15}, "from the edges of amorphous Al₂O₃, eV": {"over_valence": 1.1, "under_conduction": 4.34}, "at the fixed atoms of charge −1": {"vertical_level_eV": 0.43, "relaxation_energy_eV": 0.94}, "eV in a cell of twice the area": 1.41}}], "U = E(q+1) + E(q−1) − 2E(q), in eV, by q": {"0": {"HSE06": -3.76, "HISS": -4.0, "TASK": -4.12, "r²SCAN": -3.46}}, "agreement_of_the_functionals": {"formation_energies_of_one_sign": "3 of 3"}, "run_times": ["r²SCAN relaxation in our DFT code, 33 runs (253 to 254 atoms): 73 to 467 s each on 16 vCPUs (AMD EPYC, AMD EPYC 9755, Intel Xeon, Intel Xeon 6975P-C, Intel Xeon Platinum 8488C).", "search of the defect's forms with the learned potential PET-MAD, 2 runs (254 atoms): 261 to 344 s each on 16 vCPUs (Intel Xeon).", "r²SCAN single point with a search for lower states in our DFT code, 4 runs (253 to 254 atoms): 106 to 368 s each on 16 vCPUs (AMD EPYC, AMD EPYC 9755, Intel Xeon).", "r²SCAN rough single points on the proposed forms in our DFT code, 5 runs (254 atoms): 85 to 315 s each on 16 vCPUs (AMD EPYC, AMD EPYC 9755, Intel Xeon).", "relaxations with a learned potential, and not DFT, 6 runs (254 atoms): 9 to 21 s each on one shared H100.", "HSE06 relaxation in our DFT code, 6 runs (253 to 254 atoms): 286 to 3,428 s each on 16 vCPUs (AMD EPYC, AMD EPYC 9755, Intel Xeon).", "HSE06 single point with a search for lower states in our DFT code (253 atoms): 45 s on one H200.", "HSE06 single point with a search for lower states in our DFT code, 3 runs (254 atoms): 1,029 to 1,303 s each on 32 vCPUs (Intel Xeon).", "HISS single point with a search for lower states in our DFT code, 3 runs (254 atoms): 47 to 50 s each on one H100.", "HISS single point with a search for lower states in our DFT code (253 atoms): 56 s on one H200.", "TASK single point with a search for lower states in our DFT code, 3 runs (254 atoms): 11 to 13 s each on one H100.", "TASK single point with a search for lower states in our DFT code (253 atoms): 144 s on 16 vCPUs (AMD EPYC).", "HSE06 single point with a search for lower states in our DFT code, 2 runs (254 atoms): 37 to 40 s each on one H100.", "r²SCAN relaxation in our DFT code (253 atoms): 11 s on one H100.", "HSE06 relaxation in our DFT code (506 atoms): 1,159 s on 60 vCPUs (Intel Xeon).", "HSE06 relaxation in our DFT code, 3 runs (507 atoms): 36 to 58 s each on one H100."]}